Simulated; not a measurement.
{"formula": "BaIrIn4", "space_group": "Pmma", "property": "Seebeck coefficient against doping and temperature", "of": {"carriers": "electrons"}, "method": {"name": "Boltzmann equation at a constant relaxation time, on r²SCAN's bands with spin–orbit coupling", "program": "The DFT code and BoltzTraP2 26.3.1", "known_error": "In our tests on six undoped semimetals at 300 K, it had the wrong sign in four, and missed the measured coefficients by 9 to 177 μV/K. In later tests with the DFT code on ScAs and WSi₂, whose bands overlap by over 1 eV, it had the right signs, and missed their small coefficients by up to 7 μV/K. Our only test on a doped crystal whose bands overlap by over 0.1 eV in r²SCAN was Cu₃SbSe₄, which is really a semiconductor, and there it missed measured coefficients by up to 340 μV/K. Our checks add no k-points between the lines that a note describes, so a value can occasionally be off by several times what they show, above all where many bands cross near an edge, as in a supercell."}, "notes": ["Each mass is that of one parabolic band with as many electrons and the same conductivity or Seebeck coefficient. Those are of the electrons alone, and count the undoped crystal's own among them. The Seebeck mass is null where no such band was found.", "The values without an axis are for grains of all orientations side by side.", "While one sign of carrier conducts, the coefficient depends on how the relaxation time changes with energy, and not on its length. The second set of values has scattering in proportion to the density of states, which in doped crystals missed measurements by more, nearly always falling short, and sometimes had the wrong sign. Among undoped semimetals it had the measured sign in CoSi, NbP, NbAs, TaAs and ScAs, but on r²SCAN's bands not in Fe₂VAl.", "Doping only moves the Fermi level in the static crystal's bands, which is crude at 10²¹ per cm³. Phonon drag and polarons are left out, and whether the crystal can be so doped or so heated isn't calculated."], "caution": "Some of these results are doubtful; see the notes after them.", "structure": {"cell": {"a": 8.705, "b": 4.416, "c": 8.006}, "sites": [["Ba", "2e", 0.25, 0, 0.395], ["Ir", "2e", 0.25, 0, 0.8191], ["In", "2a", 0, 0, 0], ["In", "2f", 0.25, 0.5, 0.0567], ["In", "4j", 0.0695, 0.5, 0.7055]], "relaxed_in": "r²SCAN", "starting_structure": "a measured one from the Crystallography Open Database"}, "values": {"net_doping_per_cm3": [1e+18, 1e+19, 1e+20, 1e+21], "seebeck_coefficient_microvolt_per_K": {"300 K": [7, 7, 7, 8], "600 K": [13, 13, 13, 14], "900 K": [16, 16, 16, 16]}, "seebeck_coefficient_with_scattering_by_density_of_states_microvolt_per_K": {"300 K": [-9, -9, -9, -4], "600 K": [-15, -15, -15, -9], "900 K": [-19, -19, -19, -12]}, "seebeck_coefficient_by_axis_microvolt_per_K": {"a": {"300 K": [15, 15, 15, null], "600 K": [28, 27, 27, 21], "900 K": [31, 31, 31, 22]}, "b": {"300 K": [3, 3, 3, 4], "600 K": [6, 6, 7, 9], "900 K": [10, 10, 10, 12]}, "c": {"300 K": [5, 5, 6, 13], "600 K": [11, 11, 12, 18], "900 K": [13, 13, 14, 16]}}, "conductivity_over_relaxation_time_1e18_per_ohm_m_s": {"300 K": [200, 200, 200, 180], "600 K": [200, 200, 190, 180], "900 K": [190, 190, 190, 180]}, "conductivity_over_relaxation_time_by_axis_1e18_per_ohm_m_s": {"a": {"300 K": [150, 150, 150, null], "600 K": [160, 160, 150, 130], "900 K": [160, 160, 150, 140]}, "b": {"300 K": [290, 290, 290, 280], "600 K": [290, 290, 290, 280], "900 K": [290, 290, 290, 280]}, "c": {"300 K": [140, 140, 140, 130], "600 K": [140, 140, 140, 130], "900 K": [140, 140, 130, 120]}}, "undoped_seebeck_coefficient_microvolt_per_K": {"300 K": 7, "600 K": 13, "900 K": 16}, "undoped_seebeck_coefficient_with_scattering_by_density_of_states_microvolt_per_K": {"300 K": -9, "600 K": -15, "900 K": -19}, "undoped_seebeck_coefficient_by_axis_microvolt_per_K": {"a": {"300 K": 15, "600 K": 28, "900 K": 31}, "b": {"300 K": 3, "600 K": 6, "900 K": 10}, "c": {"300 K": 5, "600 K": 11, "900 K": 13}}, "undoped_conductivity_over_relaxation_time_1e18_per_ohm_m_s": {"300 K": 200, "600 K": 200, "900 K": 190}, "undoped_conductivity_over_relaxation_time_by_axis_1e18_per_ohm_m_s": {"a": {"300 K": 150, "600 K": 160, "900 K": 160}, "b": {"300 K": 290, "600 K": 290, "900 K": 290}, "c": {"300 K": 140, "600 K": 140, "900 K": 140}}, "undoped_carriers_of_each_sign_per_cm3": {"300 K": 3e+21, "600 K": 3e+21, "900 K": 3e+21}, "fermi_level_above_the_conduction_band_bottom_eV": {"300 K": [0.85, 0.85, 0.86, 0.95], "600 K": [0.86, 0.86, 0.87, 0.96], "900 K": [0.87, 0.87, 0.88, 0.96]}, "conductivity_mass_in_electron_masses": {"300 K": [1.2, 1.2, 1.2, 1.4], "600 K": [1.2, 1.2, 1.2, 1.4], "900 K": [1.2, 1.2, 1.3, 1.4]}, "seebeck_mass_in_electron_masses": {"300 K": [null, null, null, null], "600 K": [null, null, null, null], "900 K": [null, null, null, null]}, "overlap_of_these_bands_eV": 2.07}, "ground_state": {"method": "r²SCAN", "program": "dft", "energy_above_hull_meV_per_atom": 2, "magnetic_order": "none"}, "notes_on_the_results": {"notes": ["The undoped crystal's own electrons and holes change the coefficient by 10 μV/K or more up to 10²¹ per cm³ at 300 K, up to 10²¹ at 600 K and up to 10²¹ at 900 K, and the second set's often at heavier doping and lower temperature too. Those values, of which some even have their sign reversed, hang on the overlap, and on giving electrons and holes the same relaxation time. HSE06 gives these bands no gap.", "The bands have an overlap of 2.07 eV, against an overlap of 2.12 eV without spin–orbit coupling. A narrow gap or an overlap can change much with the method, and these results with it.", "Within 0.3 eV of their bottom, the conduction bands have minima at the zone-boundary point k = (0.5, 0.5, 0.5) (one valley) and at a point near k = (0.06, 0.5, 0.23) (2 valleys, 0.10 eV higher). Here k is in the reciprocal axes of the conventional cell. Valleys with a barrier of under 15 meV between them count as one. Where two bands cross, the interpolation can make the crossing look like a valley.", "The sums count the calculated bands' states within 1.2 eV of the band edges, with BoltzTraP2's limit on the Fermi function's argument (fd._FD_XMAX) set to 60. For the second set, our script finds the mean squared velocity at each energy in bins of 0.005 meV, on up to eight randomly shifted k-meshes.", "BoltzTraP2 interpolated the bands from 2,092 k-points that symmetry leaves distinct, and misses further points in and around the overlap by about 1 meV. The crystal's lattice planes lie up to 8.7 Å apart, so each k-point near a band edge was put on a line of 12 across the zone, at right angles to those planes. As a check, the sums were repeated with lines of half as many, and with a Fourier series that is smoother from one line to the next, and on a coarser mesh of the interpolated bands, each time with other random shifts. That changes the given tables of Seebeck coefficients and conductivities by 5% or less, with a coefficient's size taken as at least 86 μV/K and at most 500. Any that it changes by over 5%, or doesn't give, is null, as is an axis's coefficient wherever its conductivity is. So is any mass or power factor that rests on one, or itself changes by over 10%, or whose best doping isn't settled.", "If the real crystal has a gap, even HSE06 may leave it too narrow or closed, since the structure was relaxed without one, which can move the bonds that set it.", "The undoped values hang on the overlap, and the coefficient above all on the assumption that electrons and holes have the same relaxation time. At 300, 600 and 900 K the two sets disagree even in its sign, so the bands alone don't settle it.", "No doping that was calculated gives the coefficient the carriers' own sign, so they have no power factor."]}, "run_times": {"this_property": ["r²SCAN+SOC single point with band energies, 12 runs (12 atoms, 168 k-points): from 43 s (bands at 36 k-points) to 4.7 min (bands at 230 k-points) on 16 vCPUs, summing to 24 min.", "BoltzTraP2, band interpolation and Boltzmann transport, 4 runs (12 atoms, 16 bands): from 30 s to 66 s (both of those: 2,092 irreducible k-points) on 4 vCPUs (AMD EPYC), summing to 3.3 min.", "BoltzTraP2, band interpolation and search for valleys (12 atoms, 16 bands, 720 irreducible k-points): 10 s on 4 vCPUs (AMD EPYC).", "Together these used 6.7 vCPU-hours."]}}